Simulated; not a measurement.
{"formula": "Rb5Li6B11O22", "space_group": "C2", "property": "spin–orbit splittings at the band edges", "method": {"name": "r²SCAN with spin–orbit coupling", "program": "dft", "known_error": "In our tests on 11 semiconductors with no atom heavier than tellurium, r²SCAN's split-off energies were typically 5% under the measured ones (in Carrier and Wei, arXiv:cond-mat/0403409), while its gaps are usually too narrow, and its spin splittings have had only one test against measurement (Sakano et al., arXiv:1205.3005)."}, "notes": ["The bands, and so the gap, were made self-consistent with spin–orbit coupling, with no atom moved.", "Coordinates of k are in the reciprocal axes of the conventional cell.", "The remaining notes are on the crystal's structure and ground state.", "The gap in r²SCAN is typically 20 to 30% too narrow, by our tests."], "values": {"r²SCAN_gap_without_the_coupling_eV": 4.99, "r²SCAN_gap_with_the_coupling_eV": 4.99, "valence_top_at": "near k = (0, 0.67, 0)", "conduction_bottom_at": "Γ", "valence_spin_splitting_meV": 1, "conduction_spin_splitting_meV": 0, "conduction_spin_splitting_coefficient_α_eV_Å": "under 0.05"}, "structure": {"cell": {"a": 11.636, "b": 7.111, "c": 13.756, "beta": 106.98}, "sites": [["Rb", "2a", 0, 0, 0], ["Rb", "4c", 0.1795, 0.145, 0.7873], ["Rb", "4c", 0.2019, 0.3383, 0.4112], ["Li", "4c", 0.0805, 0.5249, 0.5946], ["Li", "4c", 0.2084, 0.3115, 0.046], ["Li", "4c", 0.2254, 0.6758, 0.7678], ["B", "2b", 0, 0.1488, 0.5], ["B", "4c", 0.0053, 0.8547, 0.4093], ["B", "4c", 0.0127, 0.7161, 0.7654], ["B", "4c", 0.0485, 0.4173, 0.164], ["B", "4c", 0.1457, 0.5602, 0.9257], ["B", "4c", 0.1572, 0.9091, 0.3162], ["O", "2b", 0, 0.3376, 0.5], ["O", "2b", 0, 0.7477, 0.5], ["O", "4c", 0.0462, 0.0453, 0.5892], ["O", "4c", 0.0517, 0.5333, 0.2454], ["O", "4c", 0.0629, 0.4119, 0.9144], ["O", "4c", 0.0633, 0.75, 0.6813], ["O", "4c", 0.07, 0.8637, 0.2253], ["O", "4c", 0.1181, 0.7105, 0.8587], ["O", "4c", 0.1305, 0.8771, 0.4067], ["O", "4c", 0.1408, 0.3125, 0.1587], ["O", "4c", 0.2362, 0.4805, 0.6831], ["O", "4c", 0.2504, 0.0558, 0.0012]], "relaxed_in": "r²SCAN", "starting_structure": "a measured one from the Crystallography Open Database"}, "ground_state": {"method": "r²SCAN", "program": "dft", "energy_above_hull_meV_per_atom": 2, "magnetic_order": "none"}, "notes_on_the_results": {"notes": ["Without the coupling, neither edge is a threefold level that lies clear of the other bands, so no split-off energy is given.", "Spins at the valence edge: the band's two branches lie within 1 meV of each other. The edge is a valley away from the k-points at which time reversal makes them meet, so it has no linear coefficient.", "Spins at the conduction edge: the band's two branches lie within 1 meV of each other. Near Γ they have no splitting that is linear in k, or one with a coefficient under 0.05 eV Å."]}, "run_times": {"this_property": ["r²SCAN+SOC single point with band energies (44 atoms, 24 k-points, with a search for the band edges over many further k-points): 3.3 min on 16 vCPUs (AMD EPYC)."]}}